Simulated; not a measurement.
{"formula": "Sr6Al7O16F", "space_group": "I-42d", "property": "point defect", "of": {"defect": "Si on Al's site", "site": ["Al", "16e", 0.0163, 0.7301, 0.392]}, "method": {"name": "HSE06 supercell at one k-point, with the atoms held where r²SCAN left them after a search in PBEsol, and corrected for its size", "program": "VASP 6.6.1, with our DFT code for the band gap and the permittivities, and pydefect 0.10.1 for the correction"}, "notes": ["Only the nearest neighbours are listed, so longer bonds may be left out.", "The remaining notes are on the crystal's structure and ground state.", "The gap in r²SCAN is typically 20 to 30% too narrow, by our tests."], "caution": "Some of these results are doubtful; see the notes after them.", "structure": {"cell": {"a": 12.376, "c": 12.187}, "sites": [["Sr", "8c", 0, 0, 0.2993], ["Sr", "8d", 0.1057, 0.25, 0.125], ["Sr", "8d", 0.6403, 0.25, 0.125], ["Al", "4a", 0, 0, 0], ["Al", "8d", 0.3731, 0.25, 0.125], ["Al", "16e", 0.0163, 0.7301, 0.392], ["O", "16e", 0.0378, 0.2021, 0.7262], ["O", "16e", 0.048, 0.6021, 0.3373], ["O", "16e", 0.0669, 0.1907, 0.3119], ["O", "16e", 0.1474, 0.7153, 0.8309], ["F", "4b", 0, 0, 0.5]], "relaxed_in": "r²SCAN", "starting_structure": "a guess, made by putting other elements into another crystal's structure, and relaxing or resizing it with learned potentials"}, "values": {"host_band_gap_eV": 5.26, "stable_charges": [1, 0], "transition_levels": [{"charges": "+1/0", "above_valence_band_eV": null, "below_conduction_band_eV": null}]}, "ground_state": {"method": "r²SCAN", "program": "our DFT code", "energy_above_hull_meV_per_atom": 1, "magnetic_order": "none"}, "notes_on_the_results": {"notes": ["Charges from +1 to −1 were calculated, in a supercell of 60 atoms whose images lie 10.7 Å apart. There, at one mean-value k-point, away from Γ, VASP relaxed 14 defect structures with PBEsol, and then, with r²SCAN, the best at each charge that the defect held. A relaxation stops, often at its first step in the second functional, once it is predicted to gain under 4 meV more in the first or 8 meV in the second, and that gain is counted. One that runs out of steps may have up to 50 meV left. The size correction (after Kumagai and Oba) uses a static permittivity of 9.0 to 9.4 by axis. Of three sites it is on the one that is lowest at a charge of +1, by 0.02 and 0.36 eV in PBEsol. Its other charges were started only there, and on another site its levels may differ.", "VASP then ran HSE06 on three of the defect's structures and on the perfect cell, with the atoms held. Those are the states that were stable in r²SCAN or might become so, and the hybrid hasn't tested any other charge. The valence-band top is the perfect cell's highest level, moved by r²SCAN's step from its k-point to the true top, and the gap of 5.3 eV is HSE06's by our DFT code.", "A carrier is widely spread in the hybrid. In so small a cell its exchange with itself and the size correction then make its level too deep, so that isn't settled.", "As the Fermi level rises through the gap, the defect's charge goes from +1 to 0. (+1/0) isn't settled, and came out 5.17 eV above the valence-band top and 0.09 eV below the conduction-band bottom. No negative state was found to be stable in the gap (though the crossing (0/−1) lies only 0.34 eV inside the conduction band).", "Counting from the valence-band top, the study from r²SCAN's energies, in the same gap, has (+1/0) shallow, about 0.088 eV from the conduction-band bottom by a hydrogen-like model.", "At a charge of +1, it has 4 O at 1.61 to 1.66 Å, where Al had 4 O at 1.72 to 1.79 Å. At a charge of 0, with one unpaired electron and 33% of the atoms' spin on six Sr, it has 4 O at 1.60 to 1.66 Å, where Al had 4 O at 1.72 to 1.79 Å.", "At a charge of 0 a carrier has a wide orbital, which in so small a cell gains up to 0.14 eV too much by exchange with itself, so it may be bound that much less.", "HSE06 often makes so wide a gap too narrow, by a few tenths of an eV or, in the widest, by over 2 eV, so levels may lie further from one edge or both than is given, and one just inside the true gap may be missed."], "on_the_method": {"known_error": "Twenty donors' levels were 0.13 eV from measured ones on average, but the eight deeper than 0.1 eV were 0.3 off and the worst 1.2."}}, "run_times": {"this_property": ["Our DFT code, r²SCAN single point (60 atoms, 16 k-points): 46 s on 4 vCPUs (Intel Xeon).", "Our DFT code, HSE06 single point (60 atoms, 2×2×2 k-mesh): 3.4 min on 32 vCPUs (Intel Xeon).", "Our DFT code, r²SCAN single point with band energies (60 atoms, 3×3×3 k-mesh, bands at 4 k-points): 20 s on 16 vCPUs (Intel Xeon).", "Our DFT code, r²SCAN DFPT Γ-point phonons, permittivity and Born charges with their ground state (60 atoms, 16 k-points, further k-points of its own for the field's response): 4.0 min on 16 vCPUs (Intel Xeon).", "pydefect, finite-size charge corrections, 15 runs: 2 to 4 s each on 4 vCPUs, summing to 46 s.", "Its runs, timed or not, include those on the perfect crystal, and the semilocal search for the defect's structures."]}}